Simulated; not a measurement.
{"step": "CH3OH* → CH3* + OH*", "face": "CoAl(110)", "about": "Part of a network of reactions for the thermal atomic layer deposition of CoAl on itself. The slab was cut from the crystal at rev-vdW-DF2's lattice (a = 2.839 Å), and is 6.2 Å thick, with its lowest 50% of atoms held and Al and Co outermost. It's the face that NiAl and RhAl have lowest in rev-vdW-DF2, and its surface energy is 5% above that of CoAl's own lowest, (210), at the middle of the film's range of chemical potentials. In rev-vdW-DF2's tests of this slab with Cl, CO and an adatom, a finer k-mesh than the energies' moved an energy of adsorption by up to 0.02 eV (0.8%), a wider cell (where the site was the same) by 0.006 eV (0.3%), and more held layers by 0.04 eV (1.9%), where the percentages are of those energies' mean size. The clean slab has no moment in rev-vdW-DF2, but r²SCAN+rVV10 has a magnetic state that is 41 meV an atom lower, which isn't used.", "method": "Plane-wave PAW DFT in our DFT code. rev-vdW-DF2 made the structures and vibrations, from starts that learned potentials proposed, and r²SCAN+rVV10, optB88-vdW and RPBE are single points on those structures. optB88-vdW is close kin to rev-vdW-DF2, so their agreement shows little, and RPBE has no dispersion, so it binds large fragments too weakly. A star marks what is adsorbed. Each fragment is alone in its cell on a clean face, where a film that grows is crowded and rough. Energies are electronic, with no zero-point energy unless they say so. The slab is Al32Co32, with its lowest 32 atoms held, in a cell of 0.91 nm² by 22.5 Å, with a dipole correction. Its k-mesh is 2×2 shifted for structures and 3×3 shifted for energies, which are extrapolated from a Gaussian smearing of 0.2 eV. Each energy had a search for lower electronic states. rev-vdW-DF2's also tested for a magnet, and the other methods have spin only where it found one. Wavenumbers are with the slab held still, so by the reduced mass the stretch of a bond to one of its atoms is too low, by up to about half where that atom is much the lighter. Reactants and products are each at their lowest found, and apart, from runs that aren't among those timed here. Free molecules and solids were relaxed in rev-vdW-DF2 too, in cells and meshes of their own, and each method has one cutoff for them and the slab. Atoms count as bonded within 1.22 times the sum of their covalent radii plus 0.1 Å, and hollows of different stacking aren't told apart.", "search": "The learned potential PET-MAD began 18 scans and 40 guesses with the bonds half made, and refined the lowest, which it also tried at 24 other places. Another learned potential climbed from 32 copies of the lowest tops. DFT tried 3 of the lowest paths, and a lower one may exist. Moves between sites and conformers are taken to be faster than the step. One calculator jumped between all these structures, which is the likely cause of any warning on its trajectory's energy.", "known_errors": ["Against 15 barriers of small molecules on Ru, Rh, Ir and NiAl, derived from measurements (three are those of functionals that match molecular beams, one of them RPBE), the mean absolute error was 0.41 eV (46% of the mean size) in rev-vdW-DF2, 0.50 (55%) in r²SCAN+rVV10, 0.35 (39%) in optB88-vdW and 0.16 (18%) in RPBE. On average rev-vdW-DF2 put the 7 from the gas 0.56 eV (77%) too low, the 5 splittings on the surface 0.29 eV (31%) too low and the 3 recombinations 0.28 eV (22%) too high. In rev-vdW-DF2, 29 differences between them of over 0.2 eV (0.87 on average) were 58% off, and 86% had the right sign. So rev-vdW-DF2 missed our pass mark (0.2 eV and 25%, with differences under 50% off and 85% right in sign). RPBE met it. Trends between faces are barely tested. No measured case had a halogen, a precursor or a large ligand, or was on Mo or a silicide.", "A random 162 steps were searched again on PET-MAD alone, about three times as hard and from another seed. In rev-vdW-DF2 its top was over 0.1 eV lower (about 14% of a typical barrier) in 24, and that much higher in 11. Only 10 of the lower ones were converged saddles that lead to the products, and those were at most 0.5 eV lower.", "As a test of the program alone, VASP made r²SCAN+rVV10 single points on the same structures for 1099 steps of smaller fragments without spin. Its barriers differed from our DFT code's by a mean 0.004 eV (0.6% of their mean size), and by at most 0.03."], "outcome": "The top is a saddle that was converged on DFT's forces, with a negative curvature along its mode. DFT relaxations from its two sides gave the structures before and after it. Those could stop at 0.05 eV/Å, so either may be a shelf and no true minimum.", "top_above_the_reactants_eV": {"rev-vdW-DF2": 1.21, "r²SCAN+rVV10": 1.24, "optB88-vdW": 1.16, "RPBE": 1.27, "range": "0.11 eV, 9% of their mean size (0.08 eV without RPBE)"}, "top_above_the_free_molecule_eV": {"rev-vdW-DF2": 0.6, "r²SCAN+rVV10": 0.6, "optB88-vdW": 0.51, "RPBE": 1.15, "range": "0.64 eV, 90% of their mean size (0.09 eV without RPBE)", "signs": "agree"}, "reaction_energy_eV": {"rev-vdW-DF2": -1.26, "r²SCAN+rVV10": -1.68, "optB88-vdW": -1.18, "RPBE": -0.79, "range": "0.89 eV, 73% of their mean size (0.50 eV without RPBE)", "signs": "agree"}, "rates": {"about": "By transition-state theory, at kT/h over the highest in free energy of the top and the two sides, with no tunnelling, diffusion or count of equivalent paths. Where two fragments meet, a constant is per site, and is to be multiplied by both coverages. The adsorbate's atoms vibrate harmonically on a rigid slab, with imaginary modes and those under 50 cm⁻¹ raised to that, which understates the entropy of what is loosely bound.", "°C": [200, 300, 400], "forward": {"rev-vdW-DF2_zero_point_change_to_the_top_eV": -0.16, "rev-vdW-DF2_prefactor_over_the_top_at_300_°C_per_s": "5.1e+12", "log10_rate_constant_per_s": {"rev-vdW-DF2": [1.4, 3.5, 4.9], "r²SCAN+rVV10": [1.1, 3.2, 4.7], "optB88-vdW": [1.9, 3.9, 5.3], "RPBE": [0.8, 2.9, 4.5], "range": [1.1, 1.0, 0.8], "range_without_RPBE": [0.8, 0.7, 0.6]}}, "backward": {"rev-vdW-DF2_zero_point_change_to_the_top_eV": -0.02, "rev-vdW-DF2_prefactor_over_the_top_at_300_°C_per_s": "1.9e+14", "log10_rate_constant_per_s": {"rev-vdW-DF2": [-12.0, -7.3, -4.0], "r²SCAN+rVV10": [-16.8, -11.3, -7.4], "optB88-vdW": [-10.6, -6.1, -3.0], "RPBE": [-7.6, -3.7, -0.9], "range": [9.2, 7.6, 6.5], "range_without_RPBE": [6.2, 5.2, 4.4]}}, "from_the_gas": {"about": "Of an ideal gas that is trapped at every collision, and then either leaves or takes this step, on 15 sites a nm².", "collisions_per_site_and_s_at_10_Pa": [14000.0, 13000.0, 12000.0], "log10_chance_per_collision": {"rev-vdW-DF2": [-8.5, -7.3, -6.5], "r²SCAN+rVV10": [-8.4, -7.3, -6.5], "optB88-vdW": [-7.5, -6.6, -5.8], "RPBE": [-14.4, -12.2, -10.7], "range": [6.9, 5.6, 4.9], "range_without_RPBE": [1.0, 0.7, 0.7]}}}, "in_rev-vdW-DF2": {"apart": {"CH3OH*": "O to 1 Al", "CH3*": "C to 1 Al and 2 Co", "OH*": "O to 1 Al and 2 Co"}, "along_the_path": {"before": {"eV_against_the_top_on_the_structures_mesh": -1.26, "parting_C1–O5_Å": 1.45, "bonded": "O to 1 Al"}, "top": {"eV_against_the_top_on_the_structures_mesh": 0.0, "parting_C1–O5_Å": 2.25, "bonded": "O to 1 Al and 1 Co"}, "after": {"eV_against_the_top_on_the_structures_mesh": -1.93, "parting_C1–O5_Å": 3.33, "bonded": "C to 1 Co; O to 1 Al and 1 Co"}}, "at_the_top": {"bonds_to_the_slab_Å": {"O5–Al(s)": [1.89], "O5–Co(s)": [2.06]}, "own_bonds_Å": {"C1–H2": 1.09, "C1–H3": 1.09, "C1–H4": 1.09, "O5–H6": 0.99}, "bader_charge_e": -0.6, "bader_charges_e": {"C1": -0.04, "H2": 0.04, "H3": 0.05, "H4": 0.05, "O5": -1.24, "H6": 0.54}, "work_function_eV": {"clean": 5.0, "with_it": 4.43}, "d_band_centre_of_the_bonded_atoms_when_clean_eV": -0.72, "moment_of_the_cell_μB": 0.27, "largest_move_of_a_slab_atom_Å": 0.09, "wavenumbers_cm-1": "313i 63 77 115 153 232 383 476 565 646 659 844 1355 1361 3015 3184 3194 3447", "structure_Å": "C1 0.00 0.00 2.92; H2 0.23 0.84 3.57; H3 -0.99 -0.45 2.99; H4 0.83 -0.60 2.55; O5 -0.64 1.56 1.44; H6 -0.71 2.41 1.94; Al(s) 0.60 1.52 0.02; Co(s) -1.96 1.60 -0.14"}}, "notes": ["The top's structure and vibrations were found without spin. Its single point has spin, which lowers it by 0.04 eV in rev-vdW-DF2.", "No barrier was sought between the gas and its adsorbed state."], "doubts": ["Some of these results are doubtful; see the notes after them."], "notes_on_the_results": {"doubts": ["The top has a moment, but r²SCAN+rVV10 would make the whole slab a magnet. So that method ran without spin, and its energy includes rev-vdW-DF2's change with spin, of -0.04 eV.", "The top had the program's warning on its electronic state: unconfirmed state."]}, "run_times": ["a search for a fragment's poses with the learned potential PET-MAD (70 atoms): 246 s on 16 vCPUs (AMD EPYC).", "a search for a step's saddles with the learned potential PET-MAD (70 atoms): 1,892 s on 16 vCPUs (AMD EPYC).", "rev-vdW-DF2 search for a saddle and its ends in our DFT code, with the learned potential PET-MAD choosing the steps, 2 runs (70 atoms): 441 to 459 s each on 16 vCPUs (AMD EPYC, Intel Xeon).", "rev-vdW-DF2 relaxation of a slab in our DFT code (64 atoms): 17 s on 16 vCPUs (AMD EPYC).", "rev-vdW-DF2 single point on a slab in our DFT code, with a search for lower electronic states, 4 runs (64 to 70 atoms): 11 to 595 s each on 16 vCPUs (AMD EPYC).", "r²SCAN+rVV10 single point on a slab in our DFT code, with a search for lower electronic states, 2 runs (64 to 70 atoms): 62 to 131 s each on 16 vCPUs (AMD EPYC).", "optB88-vdW single point on a slab in our DFT code, with a search for lower electronic states, 2 runs (64 to 70 atoms): 23 to 1,580 s each on 16 vCPUs (AMD EPYC).", "RPBE single point on a slab in our DFT code, with a search for lower electronic states, 2 runs (64 to 70 atoms): 15 to 1,067 s each on 16 vCPUs (AMD EPYC).", "searches for saddles and their ends with a learned potential, and not DFT (70 atoms): 25 s on one shared H100.", "rev-vdW-DF2 force constants of an adsorbate by finite differences in our DFT code (70 atoms): 475 s on 16 vCPUs (AMD EPYC)."]}